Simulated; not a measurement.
{"series": "Ions by the loss of Br from ZnBrX, in the gas", "what_changes": "the ligand X", "about": "These values are gathered from the members' own records, and the series may have further members that aren't given here. A pair of members is compared in the methods that have both. The methods disagree on it if two put it in opposite orders, each by more than any stated margin, and it's otherwise too close to tell if one is within that margin. Signs are counted likewise. A percentage is null where the mean size is within the margin. Agreement between methods doesn't show that they're right.", "quantities": [{"quantity": "the threshold at 0 K of dissociative attachment, with the electron on what is lost, in eV", "methods_and_checks": ["A threshold is the least energy that an electron has to bring for the parts at rest, with no barrier or resonance calculated, and a negative one means that the step gives out energy. Single points in PySCF, in a triple-zeta basis with diffuse functions (quadruple zeta for CCSD(T)), on ωB97X-D3(BJ) structures, with a shared spin–orbit shift and, unless the value is vertical, zero-point energy. A member may never have been made. Each ion has the lowest form that any start reached. Other isomers weren't searched for, and may lie lower. Thresholds of attachment aren't checked against measurements."], "members": [{"member": "e⁻ + ZnHBr → ZnH + Br⁻ (X = H)", "ωB97M-V": 0.78, "PBE0-D3(BJ)": 0.76, "r²SCAN-D4": 0.74, "B2GP-PLYP-D3(BJ)": 0.8, "CCSD(T)": 0.88}, {"member": "e⁻ + ZnMeBr → ZnMe + Br⁻ (X = Me)", "ωB97M-V": 0.84, "PBE0-D3(BJ)": 0.82, "r²SCAN-D4": 0.8, "B2GP-PLYP-D3(BJ)": 0.85, "CCSD(T)": 0.93}, {"member": "e⁻ + ZnEtBr → ZnEt + Br⁻ (X = Et)", "ωB97M-V": 0.8, "PBE0-D3(BJ)": 0.78, "r²SCAN-D4": 0.75, "B2GP-PLYP-D3(BJ)": 0.8, "CCSD(T)": 0.87}, {"member": "e⁻ + ZnFBr → ZnF + Br⁻ (X = F)", "ωB97M-V": 0.56, "PBE0-D3(BJ)": 0.54, "r²SCAN-D4": 0.52, "B2GP-PLYP-D3(BJ)": 0.55, "CCSD(T)": 0.66}, {"member": "e⁻ + ZnClBr → ZnCl + Br⁻ (X = Cl)", "ωB97M-V": 0.57, "PBE0-D3(BJ)": 0.55, "r²SCAN-D4": 0.53, "B2GP-PLYP-D3(BJ)": 0.57, "CCSD(T)": 0.68}, {"member": "e⁻ + ZnBr2 → ZnBr + Br⁻ (X = Br)", "ωB97M-V": 0.54, "PBE0-D3(BJ)": 0.52, "r²SCAN-D4": 0.5, "B2GP-PLYP-D3(BJ)": 0.54, "CCSD(T)": 0.64}, {"member": "e⁻ + ZnBrI → ZnI + Br⁻ (X = I)", "ωB97M-V": 0.5, "PBE0-D3(BJ)": 0.48, "r²SCAN-D4": 0.47, "B2GP-PLYP-D3(BJ)": 0.5, "CCSD(T)": 0.6}], "agreement": {"margin": 0.05, "all methods": {"on_each_member's_sign": {"agree": 7, "disagree": 0}, "on_each_pair's_order": {"agree": 13, "disagree": 0, "too_close_to_tell": 8}}, "PBE0-D3(BJ) against ωB97M-V": {"on_each_member's_sign": {"agree": 7, "disagree": 0}, "on_each_pair's_order": {"agree": 15, "disagree": 0, "too_close_to_tell": 6}, "mean_difference": -0.02, "mean_absolute_difference_as_percent_of_the_mean_size": 3.1, "mean_absolute_difference_in_changes_between_members_as_percent_of_their_mean_size": 0.0}, "r²SCAN-D4 against ωB97M-V": {"on_each_member's_sign": {"agree": 7, "disagree": 0}, "on_each_pair's_order": {"agree": 14, "disagree": 0, "too_close_to_tell": 7}, "mean_difference": -0.04, "mean_absolute_difference_as_percent_of_the_mean_size": 6.1, "mean_absolute_difference_in_changes_between_members_as_percent_of_their_mean_size": 3.4}, "B2GP-PLYP-D3(BJ) against ωB97M-V": {"on_each_member's_sign": {"agree": 7, "disagree": 0}, "on_each_pair's_order": {"agree": 13, "disagree": 0, "too_close_to_tell": 8}, "mean_difference": 0.00286, "mean_absolute_difference_as_percent_of_the_mean_size": 0.9, "mean_absolute_difference_in_changes_between_members_as_percent_of_their_mean_size": 6.3}, "CCSD(T) against ωB97M-V": {"on_each_member's_sign": {"agree": 7, "disagree": 0}, "on_each_pair's_order": {"agree": 14, "disagree": 0, "too_close_to_tell": 7}, "mean_difference": 0.0957, "mean_absolute_difference_as_percent_of_the_mean_size": 14.6, "mean_absolute_difference_in_changes_between_members_as_percent_of_their_mean_size": 8.0}}}, {"quantity": "the threshold at 0 K of dissociative ionisation, in eV", "methods_and_checks": ["A threshold is the least energy that an electron has to bring for the parts at rest, with no barrier or resonance calculated, and a negative one means that the step gives out energy. Single points in PySCF, in a triple-zeta basis with diffuse functions (quadruple zeta for CCSD(T)), on ωB97X-D3(BJ) structures, with a shared spin–orbit shift and, unless the value is vertical, zero-point energy. A member may never have been made. Each ion has the lowest form that any start reached. Other isomers weren't searched for, and may lie lower. The check that follows covers only the members that are marked as within it. On 16 measured thresholds of dissociative ionisation (of halomethanes, three hydrides and three carbonyls), ωB97M-V is off by a mean of 0.25 eV (2.1%), which passes the limit of 3% that was set beforehand, as do its trends."], "members": [{"member": "e⁻ + ZnHBr → ZnH⁺ + Br + 2 e⁻ (X = H)", "ωB97M-V": 11.83, "PBE0-D3(BJ)": 11.95, "r²SCAN-D4": 12.18, "B2GP-PLYP-D3(BJ)": 11.9, "CCSD(T)": 11.95}, {"member": "e⁻ + ZnMeBr → ZnMe⁺ + Br + 2 e⁻ (X = Me)", "ωB97M-V": 11.32, "PBE0-D3(BJ)": 11.39, "r²SCAN-D4": 11.57, "B2GP-PLYP-D3(BJ)": 11.32, "CCSD(T)": 11.42}, {"member": "e⁻ + ZnEtBr → ZnEt⁺ + Br + 2 e⁻ (X = Et)", "ωB97M-V": 11.01, "PBE0-D3(BJ)": 11.03, "r²SCAN-D4": 11.17, "B2GP-PLYP-D3(BJ)": 10.97, "CCSD(T)": 11.1}, {"member": "e⁻ + ZnFBr → ZnF⁺ + Br + 2 e⁻ (X = F)", "ωB97M-V": 13.17, "PBE0-D3(BJ)": 13.31, "r²SCAN-D4": 13.51, "B2GP-PLYP-D3(BJ)": 13.22, "CCSD(T)": 13.25}, {"member": "e⁻ + ZnClBr → ZnCl⁺ + Br + 2 e⁻ (X = Cl)", "ωB97M-V": 12.68, "PBE0-D3(BJ)": 12.79, "r²SCAN-D4": 12.99, "B2GP-PLYP-D3(BJ)": 12.72, "CCSD(T)": 12.8}, {"member": "e⁻ + ZnBr2 → ZnBr⁺ + Br + 2 e⁻ (X = Br)", "ωB97M-V": 12.42, "PBE0-D3(BJ)": 12.51, "r²SCAN-D4": 12.71, "B2GP-PLYP-D3(BJ)": 12.44, "CCSD(T)": 12.54}, {"member": "e⁻ + ZnBrI → ZnI⁺ + Br + 2 e⁻ (X = I)", "ωB97M-V": 12.02, "PBE0-D3(BJ)": 12.09, "r²SCAN-D4": 12.29, "B2GP-PLYP-D3(BJ)": 12.01, "CCSD(T)": 12.11}], "agreement": {"margin": 0.05, "all methods": {"on_each_member's_sign": {"agree": 7, "disagree": 0}, "on_each_pair's_order": {"agree": 21, "disagree": 0}}, "PBE0-D3(BJ) against ωB97M-V": {"on_each_member's_sign": {"agree": 7, "disagree": 0}, "on_each_pair's_order": {"agree": 21, "disagree": 0}, "mean_difference": 0.0886, "mean_absolute_difference_as_percent_of_the_mean_size": 0.7, "mean_absolute_difference_in_changes_between_members_as_percent_of_their_mean_size": 5.1}, "r²SCAN-D4 against ωB97M-V": {"on_each_member's_sign": {"agree": 7, "disagree": 0}, "on_each_pair's_order": {"agree": 21, "disagree": 0}, "mean_difference": 0.281, "mean_absolute_difference_as_percent_of_the_mean_size": 2.3, "mean_absolute_difference_in_changes_between_members_as_percent_of_their_mean_size": 8.1}, "B2GP-PLYP-D3(BJ) against ωB97M-V": {"on_each_member's_sign": {"agree": 7, "disagree": 0}, "on_each_pair's_order": {"agree": 21, "disagree": 0}, "mean_difference": 0.0186, "mean_absolute_difference_as_percent_of_the_mean_size": 0.3, "mean_absolute_difference_in_changes_between_members_as_percent_of_their_mean_size": 5.0}, "CCSD(T) against ωB97M-V": {"on_each_member's_sign": {"agree": 7, "disagree": 0}, "on_each_pair's_order": {"agree": 21, "disagree": 0}, "mean_difference": 0.103, "mean_absolute_difference_as_percent_of_the_mean_size": 0.9, "mean_absolute_difference_in_changes_between_members_as_percent_of_their_mean_size": 2.1}}}, {"quantity": "the threshold at 0 K of dissociative attachment, with the electron on what remains, in eV", "methods_and_checks": ["A threshold is the least energy that an electron has to bring for the parts at rest, with no barrier or resonance calculated, and a negative one means that the step gives out energy. Single points in PySCF, in a triple-zeta basis with diffuse functions (quadruple zeta for CCSD(T)), on ωB97X-D3(BJ) structures, with a shared spin–orbit shift and, unless the value is vertical, zero-point energy. A member may never have been made. Each ion has the lowest form that any start reached. Other isomers weren't searched for, and may lie lower. Thresholds of attachment aren't checked against measurements."], "members": [{"member": "e⁻ + ZnHBr → ZnH⁻ + Br (X = H)", "ωB97M-V": 3.19, "PBE0-D3(BJ)": 3.26, "r²SCAN-D4": 3.33, "B2GP-PLYP-D3(BJ)": 3.31, "CCSD(T)": 3.29}, {"member": "e⁻ + ZnMeBr → ZnMe⁻ + Br (X = Me)", "ωB97M-V": 3.26, "PBE0-D3(BJ)": 3.34, "r²SCAN-D4": 3.4, "B2GP-PLYP-D3(BJ)": 3.32, "CCSD(T)": 3.33}, {"member": "e⁻ + ZnEtBr → ZnEt⁻ + Br (X = Et)", "ωB97M-V": 3.25, "PBE0-D3(BJ)": 3.34, "r²SCAN-D4": 3.4, "B2GP-PLYP-D3(BJ)": 3.32, "CCSD(T)": 3.31}, {"member": "e⁻ + ZnFBr → ZnF⁻ + Br (X = F)", "ωB97M-V": 1.82, "PBE0-D3(BJ)": 1.93, "r²SCAN-D4": 1.97, "B2GP-PLYP-D3(BJ)": 1.88, "CCSD(T)": 1.97}, {"member": "e⁻ + ZnClBr → ZnCl⁻ + Br (X = Cl)", "ωB97M-V": 1.65, "PBE0-D3(BJ)": 1.76, "r²SCAN-D4": 1.81, "B2GP-PLYP-D3(BJ)": 1.7, "CCSD(T)": 1.79}, {"member": "e⁻ + ZnBr2 → ZnBr⁻ + Br (X = Br)", "ωB97M-V": 1.54, "PBE0-D3(BJ)": 1.65, "r²SCAN-D4": 1.71, "B2GP-PLYP-D3(BJ)": 1.59, "CCSD(T)": 1.67}, {"member": "e⁻ + ZnBrI → ZnI⁻ + Br (X = I)", "ωB97M-V": 1.4, "PBE0-D3(BJ)": 1.52, "r²SCAN-D4": 1.58, "B2GP-PLYP-D3(BJ)": 1.46, "CCSD(T)": 1.54}], "agreement": {"margin": 0.05, "all methods": {"on_each_member's_sign": {"agree": 7, "disagree": 0}, "on_each_pair's_order": {"agree": 18, "disagree": 0, "too_close_to_tell": 3}}, "PBE0-D3(BJ) against ωB97M-V": {"on_each_member's_sign": {"agree": 7, "disagree": 0}, "on_each_pair's_order": {"agree": 20, "disagree": 0, "too_close_to_tell": 1}, "mean_difference": 0.0986, "mean_absolute_difference_as_percent_of_the_mean_size": 4.3, "mean_absolute_difference_in_changes_between_members_as_percent_of_their_mean_size": 2.2}, "r²SCAN-D4 against ωB97M-V": {"on_each_member's_sign": {"agree": 7, "disagree": 0}, "on_each_pair's_order": {"agree": 20, "disagree": 0, "too_close_to_tell": 1}, "mean_difference": 0.156, "mean_absolute_difference_as_percent_of_the_mean_size": 6.8, "mean_absolute_difference_in_changes_between_members_as_percent_of_their_mean_size": 1.8}, "B2GP-PLYP-D3(BJ) against ωB97M-V": {"on_each_member's_sign": {"agree": 7, "disagree": 0}, "on_each_pair's_order": {"agree": 18, "disagree": 0, "too_close_to_tell": 3}, "mean_difference": 0.0671, "mean_absolute_difference_as_percent_of_the_mean_size": 2.9, "mean_absolute_difference_in_changes_between_members_as_percent_of_their_mean_size": 2.4}, "CCSD(T) against ωB97M-V": {"on_each_member's_sign": {"agree": 7, "disagree": 0}, "on_each_pair's_order": {"agree": 18, "disagree": 0, "too_close_to_tell": 3}, "mean_difference": 0.113, "mean_absolute_difference_as_percent_of_the_mean_size": 4.9, "mean_absolute_difference_in_changes_between_members_as_percent_of_their_mean_size": 4.3}}}]}